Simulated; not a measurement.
{"formula": "NaCr(SO4)2", "space_group": "P-3", "property": "band gap", "method": {"name": "HSE06, without phonons or spin–orbit coupling", "program": "dft", "known_error": "In our tests on 44 magnetic insulators of 3d metals, HSE06 missed the measured gap, mostly an edge of absorption, by 0.7 eV on average, and was usually too wide."}, "notes": ["The least direct gap is taken within one spin.", "HSE06's band edges were sought on its k-mesh, at points where the ground state's bands lie at or near their edges, and where its own levels pointed to a narrower gap. So a place that symmetry doesn't fix is usually taken from those bands, and is only rough.", "Excitations within a partly filled d shell can absorb light far below this gap.", "Coordinates of k are in the reciprocal axes of the conventional cell.", "The remaining notes are on the crystal's structure and ground state.", "r²SCAN+U can choose the wrong magnetic order, or give one to a crystal that really has none."], "caution": "The crystal's structure or ground state is in some doubt; see the notes after the results.", "values": {"band_gap_eV": 5.02, "gap_type": "indirect", "valence_top_at": "near k = (0.67, −0.33, 0.42)", "conduction_bottom_at": "near k = (0.17, 0.06, 0.37)", "least_direct_gap_eV": 5.08, "least_direct_gap_at": "near k = (0.49, −0.38, 0.29)", "sizes_of_the_largest_moments_within_atomic_spheres_μB": {"Cr": 2.46}}, "structure": {"cell": {"a": 4.733, "c": 7.417}, "sites": [["Na", "1a", 0, 0, 0], ["Cr", "1b", 0, 0, 0.5], ["S", "2d", "1/3", "2/3", 0.27], ["O", "2d", "1/3", "2/3", 0.0751], ["O", "6g", 0.0564, 0.3545, 0.3379]], "relaxed_in": "r²SCAN+U (U = 1 eV on Cr)", "starting_structure": "a calculated one from the Alexandria database"}, "ground_state": {"method": "r²SCAN+U", "program": "dft", "energy_above_hull_meV_per_atom": 23, "band_gap_eV": 3.47, "magnetic_order": "ferromagnetic", "kind_of_order_is_decided_in_this_method": false}, "notes_on_the_results": {"notes": ["Both edges belong to the majority spin.", "The remaining notes are on the crystal's structure and ground state.", "The crystal lies 23 meV per atom above another structure of this formula, one from the Materials Project in space group C2/m.", "The magnetic order is undecided, since the lowest states are too close to rank with confidence."]}, "run_times": {"this_property": ["HSE06 single point with band energies (12 atoms, 48 k-points, bands at 5 k-points, spin-polarised): 25 s on 16 vCPUs (Intel Xeon)."]}}